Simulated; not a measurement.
{"formula": "La2Pd2O5", "space_group": "P4_2/m", "property": "point defect", "of": {"defect": "Tb on La's site"}, "method": {"name": "r²SCAN supercell at one k-point, searched from several starting structures in PBEsol, corrected for its size, and set against HSE06's band edges, with the 4f electrons of Tb held in the core, as many as Tb³⁺ has", "program": "VASP 6.6.1, with our DFT code for the band edges and the permittivity, and pydefect 0.10.1 for the correction", "known_error": "This sort of defect wasn't checked systematically, but donors' levels deeper than 0.1 eV were 0.4 eV from measured ones on average, and anion vacancies' 0.6 eV; any level at which the 4f shell of Tb gains or loses an electron is missing, and so is any charge that needs one; formation energies were 0.5 eV off for Schottky and Frenkel pairs, nearly all in halides, and a like calculation of neutral oxygen vacancies was 0.8 eV off."}, "notes": ["Charges from +2 to −2 were calculated, in a supercell of 72 atoms whose images lie 11.0 Å apart. There, at one mean-value k-point, away from Γ, VASP relaxed 16 defect structures with PBEsol, and then, with r²SCAN, the best at each charge that the defect held. A relaxation stops, often at its first step in the second functional, once it is predicted to gain under 4 meV more in the first or 8 meV in the second, and that gain is counted. One that runs out of steps may have up to 50 meV left. The size correction (after Kumagai and Oba) uses a static permittivity of 17.4 to 18.0 by axis.", "The competing phases have Tb only as trivalent, so a real phase with another valence could raise the defect's least cost.", "The 4f electrons of Tb are held in the core, so any band edge, level or trapping that they would bring is left out.", "O₂ is taken as no richer than at 1000 K and 1 bar, and all else is at 0 K.", "An electron that might trap itself beside it wasn't sought. Only the nearest neighbours are listed, so longer bonds may be left out. In such a compound of Pd, HSE06's gap may be too wide as well as too narrow, and the levels' depths err with it. The edges' error also passes into the formation energies of charged states, and of those with a shallow or localised carrier.", "The remaining notes are on the crystal's structure and ground state.", "In our tests on compounds of Rh, Ir, Pd, Pt or Au with oxygen or a halogen, the gap in r²SCAN was typically 30 to 50% narrower than HSE06's, which may itself be too wide."], "caution": "Some of these results are doubtful; see the notes after them.", "values": {"host_band_gap_eV": 2.87, "stable_charges": [0], "transition_levels": [], "formation_energy_with_fermi_level_at_valence_band_top_eV": {"0": 0.2}, "formation_energy_with_fermi_level_in_mid_gap_eV": 0.2, "growth_for_these_energies": {"favours_the_defect": "most", "chemical_potentials_from_elements_at_0_K_eV": {"Tb": -8.03, "La": -7.87}, "in_equilibrium_with": ["solid Tb₂Pd₂O₅ (structure by analogy)"]}}, "structure": {"cell": {"a": 6.711, "c": 5.625}, "sites": [["La", "4j", 0.1078, 0.2632, 0], ["Pd", "4j", 0.4052, 0.6898, 0], ["O", "2e", 0, 0, 0.25], ["O", "8k", 0.2018, 0.5944, 0.2423]], "relaxed_in": "r²SCAN", "starting_structure": "a measured one from the Crystallography Open Database"}, "ground_state": {"method": "r²SCAN", "program": "our DFT code", "energy_above_hull_meV_per_atom": 0, "magnetic_order": "none"}, "notes_on_the_results": {"notes": ["Aligned by the mean electrostatic potential, HSE06's valence-band top lies 0.78 eV below r²SCAN's, and its conduction-band bottom 0.64 eV above r²SCAN's, whose gap is 1.45 eV with the supercell's settings. Unless it is said below, a deep level stays put while those edges move, so its depth changes by that edge's shift.", "At a charge of 0, it has 8 O at 2.25 to 2.66 Å, where La had 8 O at 2.37 to 2.68 Å. At a charge of +1 the defect has the localised hole. It is shared by two Pd, which close from 2.84 to 2.66 Å and hold 40% of its orbital each.", "The following capture's numbers are only for information, and aren't settled, since the energy of one of its two charges isn't. At a charge of +1 the defect can capture an electron from the conduction-band bottom, which frees 2.59 eV. The atoms then move, by 2.1 amu^½ Å in mass-weighted distance, and give 0.38 eV to phonons, so the emission peaks at 2.21 eV. Of that relaxation, 0.16 eV is the correction for the cell's size, mostly for the ions' polarisation beyond it. The motion and its forces are only those within the cell. By the forces that set off that motion, the phonons' mean energy is 33 meV, and so the Huang–Rhys factor is 12. That makes the band 0.26 eV wide at half its height in the cold, and 0.35 eV at 300 K. The two states' parabolas cross 3.2 eV up, which is the classical barrier to capture without light. Any error in HSE06's gap passes into these energies.", "A hole traps itself beside it by 0.28 eV, and in the perfect crystal by 0.23 eV, so the defect hardly binds it, and the energy and levels at a charge of +1 aren't counted.", "These numbers aren't settled, and are only for information. With the Fermi level at the valence-band top, the formation energy came out at 0.89 eV at a charge of +2 and −0.07 eV at +1. A localised carrier's energy is from an orbital of the distorted cell without it, and moves with its band edge from r²SCAN to HSE06. Counted from the valence-band top, the runs put the level (+1/0) at 0.28 eV."]}, "run_times": {"this_property": ["Our DFT code, r²SCAN single point (18 atoms, 36 k-points): 9 s on 4 vCPUs (AMD EPYC).", "Our DFT code, HSE06 single point with band energies (18 atoms, 54 k-points, bands at 2 k-points): 1.9 min on 16 vCPUs (AMD EPYC).", "Our DFT code, r²SCAN single point with band energies (18 atoms, 90 k-points, bands at 4 k-points): 11 s on 4 vCPUs (AMD EPYC).", "Our DFT code, r²SCAN DFPT Γ-point phonons, permittivity and Born charges with their ground state (18 atoms, 54 k-points, further k-points of its own for the field's response): 55 s on 16 vCPUs (AMD EPYC).", "pydefect, finite-size charge corrections, 18 runs: 1 to 4 s each on 4 vCPUs, summing to 45 s.", "Its runs, timed or not, include those on the perfect crystal, and any on an element, but not those behind its hull of competing phases."]}}